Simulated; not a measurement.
{"formula": "CsCdHfF7", "space_group": "Cmcm", "property": "band gap", "method": {"name": "HSE06, without phonons or spin–orbit coupling, but for the values that name the coupling", "program": "dft"}, "notes": ["HSE06's band edges were sought on its k-mesh, at points where the ground state's bands lie at or near their edges, and where its own levels pointed to a narrower gap. So a place that symmetry doesn't fix is usually taken from those bands, and is only rough.", "The change that spin–orbit coupling makes to the gap is from HSE06 made self-consistent with it.", "Coordinates of k are in the reciprocal axes of the conventional cell."], "structure": {"cell": {"a": 6.792, "b": 11.354, "c": 8.594}, "sites": [["Cs", "4a", 0, 0, 0], ["Cd", "4c", 0, 0.309, 0.25], ["Hf", "4c", 0, 0.6904, 0.25], ["F", "4c", 0, 0.5105, 0.25], ["F", "8f", 0, 0.3025, 0.5155], ["F", "8g", 0.1773, 0.8424, 0.25], ["F", "8g", 0.2054, 0.143, 0.25]], "relaxed_in": "r²SCAN", "starting_structure": "a guess, made by putting other elements into another crystal's structure, and relaxing or resizing it with learned potentials"}, "values": {"band_gap_eV": 7.39, "gap_type": "indirect", "valence_top_at": "near k = (0.49, 0.1, 0.44)", "conduction_bottom_at": "Γ", "least_direct_gap_eV": 7.44, "least_direct_gap_at": "Γ", "band_gap_with_spin_orbit_eV": 7.38, "least_direct_gap_with_spin_orbit_eV": 7.44}, "ground_state": {"method": "r²SCAN", "program": "dft", "energy_above_hull_meV_per_atom": 0, "band_gap_eV": 5.99, "band_gap_with_spin_orbit_eV": 5.97, "magnetic_order": "none"}, "notes_on_the_results": {"on_the_method": {"known_error": "In our tests on 19 halides to which it gave over 6 eV, HSE06 was 2 eV narrower than the measured gap on average."}}, "run_times": {"this_property": ["HSE06 single point with band energies, 2 runs (20 atoms): 22 s (16 k-points, bands at 1 k-point) and 30 s (3×3×3 k-mesh, bands at 6 k-points) on 16 vCPUs (Intel Xeon).", "HSE06+SOC single point with band energies (20 atoms, 16 k-points, bands at 1 k-point): 52 s on 32 vCPUs (Intel Xeon).", "Together these used 42 vCPU-minutes."]}}